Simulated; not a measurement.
{"material": "amorphous SiO₂/largely crystalline HfO₂ with an oxide layer of 50% Be and 50% P", "family": "dipole layers between amorphous silica and largely crystalline hafnia", "design": {"dopant": "Be", "codopant": "P", "share": 50}, "added_cations_1e14_per_cm2": {"Be": 3.63, "P": 3.63}, "method": "Learned potentials made this structure. NEP89 quenched the two films, and PET-MAD relaxed them, and then, with every mass set to 25 u, melted the middle of the stack at 5000 K, held it at 3200 K for 4.5 ps, cooled it to 1400 K in 9 ps and then to 100 K, and relaxed it. r²SCAN at 500 eV (PAW, Γ point, dipole correction) then relaxed it for up to 12 steps, towards 0.12 eV/Å. Atoms tagged 0 stayed where the potentials put them, and those tagged 2 moved as one body. The undoped stacks' and crystalline oxides' values were calculated beforehand in the DFT code, with the same PAW files. A threshold shift is the vacuum step of a blank, which is the same stack with a layer of HfO₂, less this stack's. In trials with P alone, no chain of bonds joined the silica to the hafnia in 3 of 16 cells. The shift of such a cell is that of two separate faces with the oxide between them, and not of a bonded gate stack.", "check_against_measurements": "This method missed its check: for six elements, differences between mean shifts were 0.32 V off, where 0.25 was allowed and predicting no change gives 0.44. That supports a large change's direction, and not its size. The other quantities are unchecked. No measured shift was compared for Be. No measured shift was compared for P.", "limits": "There is no silicon channel, gate metal or fixed charge, and the layer was put at the interface by hand. The potentials have no explicit long-range electrostatics. PET-MAD's energies favour large dipoles more than r²SCAN's do, so it probably exaggerates differences between layers. The slab's free faces can set its gap. The melt's height is fixed by an assumed volume for each oxide, which the added thickness mostly repeats.", "note": "This is one small glass. Its step scatters from glass to glass by 0.6 to 1.2 V, depending on the layer, so only the mean of many is a prediction. A state's shares are as the DFT code divides it among the atoms, and another division would give other shares.", "zero_of_the_shifts": "The blank only adds HfO₂ to HfO₂, which should shift nothing, yet its vacuum step lies 0.26 ± 0.05 V from that of the stack with no layer, for an unknown cause. So the zero of these shifts is unsure by about that much, and those from the blank were mostly more negative than the measured ones. This layer's mean shift is negative from the blank and positive from the stack with no layer, so the calculation doesn't show which way it moves a threshold.", "threshold_shift_of_all_cells_V": {"mean": -0.254, "standard_error": 0.106, "cells": 126, "mean_from_the_stack_with_no_layer": 0.026}, "r2SCAN": {"vacuum_step_hafnia_less_silica_eV": -1.589, "slab_gap_eV": 4.274, "highest_filled_state_shares": {"Si": 0.03, "O": 0.94, "Hf": 0.01, "P": 0.0, "Be": 0.02}, "lowest_empty_state_shares": {"Si": 0.0, "O": 0.39, "Hf": 0.61, "P": 0.0, "Be": 0.0}, "threshold_shift_V": -0.037, "largest_force_left_eV_per_angstrom": 0.108, "dopants": {"Be": {"effective_coordination_number": 3.07, "oxygen_bond_angstrom": 1.555, "share_of_its_oxygens_on_Si": 0.5, "share_of_its_oxygens_on_Hf": 0.3}, "P": {"effective_coordination_number": 3.96, "oxygen_bond_angstrom": 1.541, "share_of_its_oxygens_on_Si": 0.06, "share_of_its_oxygens_on_Hf": 0.81}}, "Si_O_Si_bridges": 44, "oxygens_on_one_Si": 8, "O_O_bonds": 0}, "structure_from_the_learned_potentials": {"cell_angstrom": [10.5, 10.5, 29.0], "elements": "Si Si O O Si O O Si O Si Si Si O O O O Si Si O O O O Si O O O O O Si O Si O O O O O Si O Si O Si O O O O O O O O O Si O Si Si Si Si O Si O O O O O Si Si O O O O O O Si O O O O O O Hf O O O O O Hf O O Hf O Hf O O Hf O O O Hf Hf O Hf Hf O O Hf O O O O Hf Hf O Hf Hf Hf O O O O Hf O O O O O O O Hf O Hf Hf O O Hf O O O O Hf Hf Hf O Hf O O O P O O Be O Be O O O Be O O O Be P O O O P P O", "tags": "1001111011100101110100101010010110101001110001111110100011100001001110101122122121122222211111211212222112122221212111122211111121222121212111221111111111111111111111", "positions_angstrom": [[5.698, 3.714, 13.588], [10.06, 7.42, 6.318], [2.42, 7.739, 7.457], [3.494, 8.098, 9.817], [9.714, 0.657, 12.455], [0.861, 3.302, 9.68], [5.595, 9.402, 10.249], [6.4, 3.985, 6.865], [5.806, 0.083, 13.017], [1.372, 2.19, 13.863], [6.884, 1.108, 12.468], [7.18, 6.887, 6.012], [9.618, 8.591, 7.37], [2.496, 2.01, 14.988], [2.889, 2.609, 8.381], [0.793, 9.308, 9.848], [1.02, 2.344, 10.985], [7.696, 4.854, 9.572], [6.654, 5.325, 5.922], [9.095, 4.613, 10.429], [2.307, 5.9, 5.661], [6.117, 7.909, 5.282], [5.122, 5.015, 11.015], [0.992, 3.598, 6.855], [4.001, 4.369, 10.049], [8.722, 7.001, 5.452], [10.162, 7.182, 10.995], [6.251, 1.048, 8.429], [8.091, 9.01, 7.735], [4.821, 4.625, 12.582], [3.432, 8.661, 8.307], [1.919, 1.036, 10.558], [0.568, 0.731, 13.47], [0.709, 1.144, 8.302], [6.47, 4.312, 10.481], [4.889, 4.062, 7.434], [8.915, 6.145, 11.11], [2.571, 5.163, 8.135], [4.986, 8.916, 5.906], [1.363, 8.608, 12.436], [1.556, 0.115, 9.257], [9.632, 9.68, 11.834], [0.806, 8.001, 5.414], [0.138, 6.085, 7.079], [6.625, 2.439, 6.284], [3.086, 0.093, 13.214], [7.111, 0.944, 10.882], [8.38, 6.061, 12.607], [10.023, 1.808, 11.372], [7.809, 6.484, 9.903], [4.731, 8.151, 10.871], [2.778, 10.134, 8.3], [0.258, 8.655, 11.24], [1.266, 2.675, 8.19], [3.678, 4.028, 8.501], [6.469, 0.862, 6.804], [5.254, 6.62, 10.895], [4.445, 9.794, 13.397], [6.368, 2.592, 12.686], [7.447, 4.266, 8.064], [7.717, 10.283, 6.748], [4.834, 8.659, 7.513], [3.55, 8.438, 5.22], [6.651, 0.001, 9.674], [1.484, 5.181, 6.91], [7.299, 7.582, 7.498], [1.669, 2.872, 12.411], [7.912, 9.588, 9.215], [8.326, 0.933, 13.214], [5.354, 0.035, 5.879], [4.403, 8.482, 12.415], [2.321, 7.546, 5.842], [1.432, 9.087, 14.791], [6.108, 10.142, 18.368], [3.613, 4.412, 23.729], [6.058, 7.906, 23.777], [4.974, 1.316, 19.926], [6.378, 6.154, 21.965], [7.495, 0.907, 22.244], [0.148, 5.77, 19.025], [3.657, 6.151, 21.768], [8.264, 6.476, 15.26], [2.436, 7.962, 20.169], [8.912, 9.654, 21.768], [7.496, 4.406, 22.251], [8.866, 7.907, 23.725], [3.612, 0.907, 23.72], [2.246, 7.904, 22.246], [6.053, 0.902, 23.77], [6.649, 3.362, 16.317], [2.59, 2.508, 17.879], [7.704, 0.849, 20.233], [8.57, 9.6, 19.596], [6.246, 1.034, 16.3], [8.86, 0.909, 23.721], [0.148, 3.049, 14.557], [1.133, 7.625, 18.716], [10.16, 6.154, 23.354], [0.235, 2.849, 19.072], [2.247, 4.406, 22.251], [4.911, 9.652, 23.348], [6.377, 2.657, 21.962], [1.132, 9.655, 21.966], [1.394, 4.364, 18.202], [0.094, 1.58, 16.613], [6.057, 4.402, 23.78], [6.888, 5.219, 17.014], [8.905, 2.66, 21.768], [4.909, 6.153, 23.356], [2.243, 0.906, 22.249], [3.656, 2.662, 21.77], [8.795, 6.279, 19.644], [7.498, 7.904, 22.25], [8.874, 2.456, 19.685], [1.128, 6.154, 21.959], [10.046, 0.535, 19.537], [2.583, 6.112, 18.417], [7.537, 7.867, 20.146], [4.129, 3.063, 19.526], [8.864, 4.412, 23.726], [3.66, 9.652, 21.764], [1.126, 2.655, 21.959], [2.397, 0.626, 19.94], [1.127, 7.237, 16.564], [7.449, 2.089, 18.079], [8.13, 4.368, 19.982], [1.086, 0.952, 18.405], [3.716, 10.478, 17.451], [10.159, 9.654, 23.355], [3.994, 6.394, 19.712], [0.808, 7.902, 23.776], [0.802, 0.906, 23.778], [4.908, 2.655, 23.355], [2.481, 4.211, 20.057], [0.807, 4.402, 23.776], [5.108, 4.768, 19.655], [3.616, 7.905, 23.719], [4.151, 10.127, 19.613], [10.158, 2.655, 23.353], [4.768, 8.666, 16.761], [4.986, 3.043, 17.528], [3.904, 1.77, 16.382], [6.382, 9.653, 21.957], [8.906, 6.157, 21.768], [8.32, 10.3, 17.552], [7.026, 0.624, 17.576], [3.568, 7.151, 16.176], [2.232, 4.95, 16.255], [1.52, 7.891, 13.803], [9.994, 8.129, 19.689], [7.875, 5.694, 13.965], [4.646, 9.42, 14.968], [1.965, 6.526, 14.319], [8.509, 2.768, 15.74], [1.122, 8.843, 16.221], [10.307, 4.08, 16.825], [5.07, 2.99, 14.941], [4.632, 8.12, 18.832], [1.709, 9.982, 13.494], [2.258, 6.395, 15.81], [1.078, 9.464, 17.651], [6.839, 4.555, 14.388], [6.46, 7.654, 16.523], [7.544, 6.567, 16.59], [10.014, 2.852, 15.982], [8.51, 6.92, 17.711]]}, "structure_after_r2SCAN": {"cell_angstrom": [10.5, 10.5, 29.0], "elements": "Si Si O O Si O O Si O Si Si Si O O O O Si Si O O O O Si O O O O O Si O Si O O O O O Si O Si O Si O O O O O O O O O Si O Si Si Si Si O Si O O O O O Si Si O O O O O O Si O O O O O O Hf O O O O O Hf O O Hf O Hf O O Hf O O O Hf Hf O Hf Hf O O Hf O O O O Hf Hf O Hf Hf Hf O O O O Hf O O O O O O O Hf O Hf Hf O O Hf O O O O Hf Hf Hf O Hf O O O P O O Be O Be O O O Be O O O Be P O O O P P O", "tags": "1001111011100101110100101010010110101001110001111110100011100001001110101122122121122222211111211212222112122221212111122211111121222121212111221111111111111111111111", "positions_angstrom": [[5.671, 3.836, 13.515], [10.06, 7.42, 6.318], [2.42, 7.739, 7.457], [3.492, 8.138, 9.831], [9.68, 0.664, 12.389], [0.832, 3.326, 9.642], [5.604, 9.45, 10.244], [6.4, 3.985, 6.865], [5.785, 0.216, 12.954], [1.274, 2.292, 13.762], [6.897, 1.214, 12.435], [7.18, 6.887, 6.012], [9.618, 8.591, 7.37], [2.39, 2.129, 14.886], [2.889, 2.609, 8.381], [0.748, 9.324, 9.781], [0.972, 2.349, 10.925], [7.708, 4.869, 9.556], [6.654, 5.325, 5.922], [9.101, 4.634, 10.413], [2.307, 5.9, 5.661], [6.117, 7.909, 5.282], [5.122, 5.081, 10.965], [0.992, 3.598, 6.855], [4.006, 4.405, 10.027], [8.722, 7.001, 5.452], [10.188, 7.192, 10.938], [6.251, 1.048, 8.429], [8.091, 9.01, 7.735], [4.761, 4.69, 12.509], [3.432, 8.661, 8.307], [1.897, 1.046, 10.537], [0.539, 0.799, 13.383], [0.709, 1.144, 8.302], [6.47, 4.359, 10.464], [4.889, 4.062, 7.434], [8.923, 6.182, 11.052], [2.571, 5.163, 8.135], [4.986, 8.916, 5.906], [1.396, 8.695, 12.324], [1.551, 0.117, 9.239], [9.607, 9.668, 11.812], [0.806, 8.001, 5.414], [0.138, 6.085, 7.079], [6.625, 2.439, 6.284], [3.077, 0.22, 13.042], [7.13, 1.011, 10.853], [8.346, 6.144, 12.528], [9.98, 1.78, 11.268], [7.827, 6.502, 9.836], [4.741, 8.208, 10.867], [2.778, 10.134, 8.3], [0.248, 8.678, 11.179], [1.266, 2.675, 8.19], [3.678, 4.028, 8.501], [6.469, 0.862, 6.804], [5.276, 6.682, 10.868], [4.425, 9.934, 13.31], [6.431, 2.713, 12.685], [7.447, 4.266, 8.064], [7.717, 10.283, 6.748], [4.834, 8.659, 7.513], [3.55, 8.438, 5.22], [6.671, 0.03, 9.674], [1.484, 5.181, 6.91], [7.299, 7.582, 7.498], [1.597, 2.952, 12.315], [7.922, 9.6, 9.214], [8.323, 0.971, 13.183], [5.354, 0.035, 5.879], [4.433, 8.558, 12.413], [2.321, 7.546, 5.842], [1.48, 9.225, 14.667], [5.989, 10.36, 18.225], [3.444, 4.654, 23.57], [5.89, 8.148, 23.617], [4.836, 1.534, 19.811], [6.209, 6.396, 21.805], [7.326, 1.148, 22.085], [-0.005, 5.99, 18.841], [3.488, 6.393, 21.609], [8.199, 6.692, 15.127], [2.289, 8.21, 20.011], [8.743, 9.896, 21.608], [7.327, 4.647, 22.091], [8.697, 8.148, 23.566], [3.443, 1.149, 23.56], [2.078, 8.145, 22.087], [5.885, 1.144, 23.61], [6.538, 3.589, 16.234], [2.464, 2.721, 17.752], [7.571, 1.077, 20.074], [8.45, 9.824, 19.446], [6.127, 1.251, 16.17], [8.691, 1.15, 23.562], [0.016, 3.157, 14.374], [0.991, 7.845, 18.562], [9.991, 6.396, 23.194], [0.083, 3.076, 18.886], [2.078, 4.647, 22.091], [4.743, 9.894, 23.189], [6.208, 2.898, 21.803], [0.963, 9.897, 21.807], [1.263, 4.585, 18.045], [-0.039, 1.774, 16.464], [5.888, 4.643, 23.621], [6.873, 5.439, 16.924], [8.737, 2.901, 21.609], [4.74, 6.395, 23.197], [2.075, 1.148, 22.089], [3.488, 2.904, 21.61], [8.663, 6.509, 19.484], [7.329, 8.146, 22.09], [8.74, 2.686, 19.538], [0.959, 6.396, 21.8], [9.914, 0.768, 19.384], [2.44, 6.338, 18.301], [7.395, 8.104, 19.989], [3.961, 3.267, 19.397], [8.695, 4.654, 23.567], [3.491, 9.894, 21.604], [0.958, 2.897, 21.8], [2.251, 0.88, 19.801], [1.066, 7.402, 16.413], [7.328, 2.309, 17.934], [7.99, 4.604, 19.826], [0.946, 1.172, 18.242], [3.585, 10.687, 17.355], [9.99, 9.895, 23.196], [3.854, 6.618, 19.573], [0.64, 8.144, 23.617], [0.634, 1.148, 23.618], [4.74, 2.896, 23.196], [2.314, 4.431, 19.914], [0.638, 4.644, 23.617], [4.937, 4.976, 19.538], [3.447, 8.147, 23.559], [4.003, 10.357, 19.482], [9.989, 2.897, 23.194], [4.698, 8.879, 16.674], [4.87, 3.251, 17.421], [3.809, 1.96, 16.273], [6.214, 9.895, 21.797], [8.737, 6.398, 21.608], [8.197, 10.523, 17.395], [6.908, 0.838, 17.437], [3.526, 7.341, 16.108], [2.223, 5.123, 16.16], [1.574, 8.02, 13.694], [9.871, 8.35, 19.57], [7.816, 5.848, 13.883], [4.562, 9.654, 14.902], [2.007, 6.661, 14.207], [8.39, 2.986, 15.61], [1.066, 9.002, 16.075], [10.246, 4.293, 16.596], [4.981, 3.16, 14.849], [4.517, 8.344, 18.728], [1.72, 10.103, 13.366], [2.24, 6.566, 15.711], [0.952, 9.663, 17.485], [6.754, 4.746, 14.318], [6.353, 7.838, 16.361], [7.476, 6.798, 16.449], [9.898, 3.042, 15.813], [8.425, 7.233, 17.56]]}, "run_times": ["melt and quench of 2 cells with the learned potential PET-MAD, 64 runs (166 atoms): 2,256 to 5,092 s each on 4 vCPUs (AMD EPYC, Intel Xeon).", "r²SCAN relaxation, 126 runs (166 atoms): 120 to 810 s each on 16 vCPUs (AMD EPYC, Intel Xeon).", "HSE06 single point, 4 runs (166 atoms): 592 to 668 s each on 16 vCPUs (AMD EPYC, Intel Xeon)."]}